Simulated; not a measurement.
{"series": "Dopants on 1.56% of the Al sites of AlSb (2.7×10²⁰ cm⁻³)", "what_changes": "the dopant", "about": "These values are gathered from the members' own records, and the series may have further members that aren't given here. A pair of members is compared in the methods that have both. The methods disagree on it if two put it in opposite orders, each by more than any stated margin, and it's otherwise too close to tell if one is within that margin. Signs are counted likewise. A percentage is null where the mean size is within the margin. Agreement between methods doesn't show that they're right.", "quantities": [{"quantity": "free electrons for each dopant, with holes negative", "methods_and_checks": ["Plane-wave PAW calculations in VASP 6.6.1 (our patched build) of ordered supercells with the undoped lattice, on r²SCAN's structures (with rVV10 in a layered host), with no spin–orbit coupling. Our own script unfolds their bands onto the host's."], "members": [{"member": "Be", "r²SCAN": -1.0, "TASK": -1.0, "LAK": -1.0}, {"member": "C", "note": "In TASK and LAK it has a moment. In TASK and LAK other states lie between the host's edges, so the cell's own gap is narrower.", "r²SCAN": 0.0, "TASK": 0.0, "LAK": 0.0}, {"member": "Mg", "r²SCAN": -1.0, "TASK": -1.0, "LAK": -1.0}, {"member": "Si", "note": "In TASK it has a moment. In r²SCAN, TASK and LAK a band edge isn't well defined.", "r²SCAN": 0.0, "TASK": 0.0, "LAK": 0.0}, {"member": "Zn", "r²SCAN": -1.0, "TASK": -1.0, "LAK": -1.0}, {"member": "Ge", "note": "In TASK and LAK it has a moment. In TASK and LAK other states lie between the host's edges, so the cell's own gap is narrower.", "r²SCAN": 0.0, "TASK": 0.0, "LAK": 0.0}, {"member": "Cd", "r²SCAN": -1.0, "TASK": -1.0, "LAK": -1.0}, {"member": "Sn", "note": "In TASK and LAK it has a moment. In r²SCAN a band edge isn't well defined. In TASK other states lie between the host's edges, so the cell's own gap is narrower.", "r²SCAN": 0.0, "TASK": 0.0, "LAK": 0.0}], "agreement": {"margin": 0.15, "all methods": {"on_each_member's_sign": {"agree": 4, "disagree": 0, "too_close_to_tell": 4}, "on_each_pair's_order": {"agree": 16, "disagree": 0, "too_close_to_tell": 12}}, "TASK against r²SCAN": {"on_each_member's_sign": {"agree": 4, "disagree": 0, "too_close_to_tell": 4}, "on_each_pair's_order": {"agree": 16, "disagree": 0, "too_close_to_tell": 12}, "mean_difference": 0.0, "mean_absolute_difference_as_percent_of_the_mean_size": 0.0, "mean_absolute_difference_in_changes_between_members_as_percent_of_their_mean_size": 0.0}, "LAK against r²SCAN": {"on_each_member's_sign": {"agree": 4, "disagree": 0, "too_close_to_tell": 4}, "on_each_pair's_order": {"agree": 16, "disagree": 0, "too_close_to_tell": 12}, "mean_difference": 0.0, "mean_absolute_difference_as_percent_of_the_mean_size": 0.0, "mean_absolute_difference_in_changes_between_members_as_percent_of_their_mean_size": 0.0}}}, {"quantity": "the change in the gap between the host's band edges, at the undoped lattice, in eV", "methods_and_checks": ["Plane-wave PAW calculations in VASP 6.6.1 (our patched build) of ordered supercells with the undoped lattice, on r²SCAN's structures (with rVV10 in a layered host), with no spin–orbit coupling. Our own script unfolds their bands onto the host's. None of these functionals has the carriers' dynamical screening, which narrows a real doped crystal's gap, and only the hybrid has part of their exchange. The gap's narrowing by carriers missed our check: for Si in β-Ga₂O₃ and Zn in GaAs, HSE06 gave only about 12% of that inferred from measurements, and the meta-GGAs about 5%. For 11 isovalent dopants in tetrahedral hosts and In₂O₃, HSE06's change of gap, with the lattice free, always had the measured sign, and a median error of 0.02 eV, or 18% (15 to 34% in the meta-GGAs). It missed our check on the differences between one host's dopants. The array's shape matters. For 147 dopants in two shapes of cell, scaled to one concentration, r²SCAN's change of gap differed by a median of 0.012 eV (28% of it), and for one in ten by over 0.04 eV, or more than its own size. The edges are the host's own, at Γ and at 0.88 of the way from Γ to X, and each is the mean of any states that the dopant splits, at one k-point of the cell. Its own states, a split-off one or another valley may lie further into the gap."], "members": [{"member": "Be", "r²SCAN": -0.015, "TASK": -0.021, "LAK": -0.018}, {"member": "C", "note": "In TASK and LAK it has a moment. In TASK and LAK other states lie between the host's edges, so the cell's own gap is narrower.", "r²SCAN": -0.011, "TASK": -0.045, "LAK": -0.011}, {"member": "Mg", "r²SCAN": -0.022, "TASK": -0.024, "LAK": -0.026}, {"member": "Si", "note": "In TASK it has a moment. In r²SCAN, TASK and LAK a band edge isn't well defined."}, {"member": "Zn", "r²SCAN": -0.032, "TASK": -0.039, "LAK": -0.037}, {"member": "Ge", "note": "In TASK and LAK it has a moment. In TASK and LAK other states lie between the host's edges, so the cell's own gap is narrower.", "r²SCAN": 0.017, "TASK": 0.008, "LAK": 0.02}, {"member": "Cd", "r²SCAN": -0.053, "TASK": -0.064, "LAK": -0.064}, {"member": "Sn", "note": "In TASK and LAK it has a moment. In r²SCAN a band edge isn't well defined. In TASK other states lie between the host's edges, so the cell's own gap is narrower.", "TASK": 0.011, "LAK": -0.021}], "agreement": {"margin": 0.01, "all methods": {"on_each_member's_sign": {"agree": 5, "disagree": 1, "too_close_to_tell": 1}, "on_each_pair's_order": {"agree": 12, "disagree": 1, "too_close_to_tell": 8}}, "LAK against TASK": {"on_each_member's_sign": {"agree": 5, "disagree": 1, "too_close_to_tell": 1}, "on_each_pair's_order": {"agree": 13, "disagree": 1, "too_close_to_tell": 7}, "mean_difference": 0.00243, "mean_absolute_difference_as_percent_of_the_mean_size": 40.1, "mean_absolute_difference_in_changes_between_members_as_percent_of_their_mean_size": 65.6}, "r²SCAN against TASK": {"on_each_member's_sign": {"agree": 5, "disagree": 0, "too_close_to_tell": 1}, "on_each_pair's_order": {"agree": 10, "disagree": 1, "too_close_to_tell": 4}, "mean_difference": 0.0115, "mean_absolute_difference_as_percent_of_the_mean_size": 34.3, "mean_absolute_difference_in_changes_between_members_as_percent_of_their_mean_size": 39.6}}}, {"quantity": "the change in the gap once the lattice is free, in eV", "methods_and_checks": ["Plane-wave PAW calculations in VASP 6.6.1 (our patched build) of ordered supercells with the undoped lattice, on r²SCAN's structures (with rVV10 in a layered host), with no spin–orbit coupling. Our own script unfolds their bands onto the host's. None of these functionals has the carriers' dynamical screening, which narrows a real doped crystal's gap, and only the hybrid has part of their exchange. The gap's narrowing by carriers missed our check: for Si in β-Ga₂O₃ and Zn in GaAs, HSE06 gave only about 12% of that inferred from measurements, and the meta-GGAs about 5%. For 11 isovalent dopants in tetrahedral hosts and In₂O₃, HSE06's change of gap, with the lattice free, always had the measured sign, and a median error of 0.02 eV, or 18% (15 to 34% in the meta-GGAs). It missed our check on the differences between one host's dopants. The array's shape matters. For 147 dopants in two shapes of cell, scaled to one concentration, r²SCAN's change of gap differed by a median of 0.012 eV (28% of it), and for one in ten by over 0.04 eV, or more than its own size. The edges are the host's own, at Γ and at 0.88 of the way from Γ to X, and each is the mean of any states that the dopant splits, at one k-point of the cell. Its own states, a split-off one or another valley may lie further into the gap. To that is added the undoped host's change of gap, in r²SCAN, under the strain that would free the doped cell."], "members": [{"member": "Be", "r²SCAN": -0.021, "TASK": -0.026, "LAK": -0.023}, {"member": "C", "note": "In TASK and LAK it has a moment. In TASK and LAK other states lie between the host's edges, so the cell's own gap is narrower.", "r²SCAN": -0.021, "TASK": -0.055, "LAK": -0.02}, {"member": "Mg", "r²SCAN": -0.019, "TASK": -0.021, "LAK": -0.023}, {"member": "Si", "note": "In TASK it has a moment. In r²SCAN, TASK and LAK a band edge isn't well defined."}, {"member": "Zn", "r²SCAN": -0.033, "TASK": -0.041, "LAK": -0.039}, {"member": "Ge", "note": "In TASK and LAK it has a moment. In TASK and LAK other states lie between the host's edges, so the cell's own gap is narrower.", "r²SCAN": 0.018, "TASK": 0.009, "LAK": 0.021}, {"member": "Cd", "r²SCAN": -0.05, "TASK": -0.061, "LAK": -0.061}, {"member": "Sn", "note": "In TASK and LAK it has a moment. In r²SCAN a band edge isn't well defined. In TASK other states lie between the host's edges, so the cell's own gap is narrower.", "TASK": 0.016, "LAK": -0.016}], "agreement": {"margin": 0.01, "all methods": {"on_each_member's_sign": {"agree": 5, "disagree": 1, "too_close_to_tell": 1}, "on_each_pair's_order": {"agree": 12, "disagree": 1, "too_close_to_tell": 8}}, "LAK against TASK": {"on_each_member's_sign": {"agree": 5, "disagree": 1, "too_close_to_tell": 1}, "on_each_pair's_order": {"agree": 12, "disagree": 1, "too_close_to_tell": 8}, "mean_difference": 0.00257, "mean_absolute_difference_as_percent_of_the_mean_size": 37.6, "mean_absolute_difference_in_changes_between_members_as_percent_of_their_mean_size": 61.2}, "r²SCAN against TASK": {"on_each_member's_sign": {"agree": 5, "disagree": 0, "too_close_to_tell": 1}, "on_each_pair's_order": {"agree": 10, "disagree": 1, "too_close_to_tell": 4}, "mean_difference": 0.0115, "mean_absolute_difference_as_percent_of_the_mean_size": 32.4, "mean_absolute_difference_in_changes_between_members_as_percent_of_their_mean_size": 38.3}}}, {"quantity": "the Fermi level's depth into the valence band, in eV", "methods_and_checks": ["Plane-wave PAW calculations in VASP 6.6.1 (our patched build) of ordered supercells with the undoped lattice, on r²SCAN's structures (with rVV10 in a layered host), with no spin–orbit coupling. Our own script unfolds their bands onto the host's. The rise of the absorption edge, or of the Fermi level over the valence edge, missed our check: for 10 donors in oxides and GaN, HSE06's was always above the measured one, by a median of 0.24 eV, or 82%, and the meta-GGAs' by 0.23 to 0.29 eV. It had the right order in 39 of the 41 pairs of one lab's samples that differ by over 0.05 eV. Between two shapes of cell, for 120 donors and acceptors in r²SCAN, the dopant's effect on the Fermi level differed by a median of 0.006 eV (2% of its depth), and for one in ten by over 0.04 eV (9%). Its effect on the mass differed by under 4% of the mass for nine in ten."], "members": [{"member": "Be", "r²SCAN": 0.11, "TASK": 0.114, "LAK": 0.114}, {"member": "Mg", "r²SCAN": 0.105, "TASK": 0.108, "LAK": 0.108}, {"member": "Zn", "r²SCAN": 0.109, "TASK": 0.112, "LAK": 0.112}, {"member": "Cd", "r²SCAN": 0.105, "TASK": 0.107, "LAK": 0.107}], "agreement": {"margin": 0.03, "all methods": {"on_each_member's_sign": {"agree": 4, "disagree": 0}, "on_each_pair's_order": {"agree": 0, "disagree": 0, "too_close_to_tell": 6}}, "TASK against r²SCAN": {"on_each_member's_sign": {"agree": 4, "disagree": 0}, "on_each_pair's_order": {"agree": 0, "disagree": 0, "too_close_to_tell": 6}, "mean_difference": 0.003, "mean_absolute_difference_as_percent_of_the_mean_size": 2.8, "mean_absolute_difference_in_changes_between_members_as_percent_of_their_mean_size": null}, "LAK against r²SCAN": {"on_each_member's_sign": {"agree": 4, "disagree": 0}, "on_each_pair's_order": {"agree": 0, "disagree": 0, "too_close_to_tell": 6}, "mean_difference": 0.003, "mean_absolute_difference_as_percent_of_the_mean_size": 2.8, "mean_absolute_difference_in_changes_between_members_as_percent_of_their_mean_size": null}}}, {"quantity": "the holes' optical mass, in free electron masses", "methods_and_checks": ["Plane-wave PAW calculations in VASP 6.6.1 (our patched build) of ordered supercells with the undoped lattice, on r²SCAN's structures (with rVV10 in a layered host), with no spin–orbit coupling. Our own script unfolds their bands onto the host's. The masses missed our check against measured plasma energies: for 10 pairs of host and dopant, HSE06's median error was 32%, and the meta-GGAs' 19 to 34%. In HSE06, Mo in In₂O₃ got no mass, and counts as a miss. P in Ge was within 1%, Sn in In₂O₃ about 10% too light, C in GaAs 45% too heavy, and Nb in SrTiO₃ 65% too light. Two labs' masses for Al in ZnO themselves differ by a factor of 1.8. Between two shapes of cell, for 120 donors and acceptors in r²SCAN, the dopant's effect on the Fermi level differed by a median of 0.006 eV (2% of its depth), and for one in ten by over 0.04 eV (9%). Its effect on the mass differed by under 4% of the mass for nine in ten."], "members": [{"member": "Be", "r²SCAN": 0.393, "TASK": 0.389, "LAK": 0.399}, {"member": "Mg", "r²SCAN": 0.411, "TASK": 0.408, "LAK": 0.42}, {"member": "Zn", "r²SCAN": 0.401, "TASK": 0.399, "LAK": 0.41}, {"member": "Cd", "r²SCAN": 0.42, "TASK": 0.423, "LAK": 0.437}], "agreement": {"margin": 0.03, "all methods": {"on_each_member's_sign": {"agree": 4, "disagree": 0}, "on_each_pair's_order": {"agree": 0, "disagree": 0, "too_close_to_tell": 6}}, "TASK against r²SCAN": {"on_each_member's_sign": {"agree": 4, "disagree": 0}, "on_each_pair's_order": {"agree": 0, "disagree": 0, "too_close_to_tell": 6}, "mean_difference": -0.0015, "mean_absolute_difference_as_percent_of_the_mean_size": 0.7, "mean_absolute_difference_in_changes_between_members_as_percent_of_their_mean_size": null}, "LAK against r²SCAN": {"on_each_member's_sign": {"agree": 4, "disagree": 0}, "on_each_pair's_order": {"agree": 0, "disagree": 0, "too_close_to_tell": 6}, "mean_difference": 0.0102, "mean_absolute_difference_as_percent_of_the_mean_size": 2.5, "mean_absolute_difference_in_changes_between_members_as_percent_of_their_mean_size": null}}}, {"quantity": "the holes' optical mass over that of the undoped host's rigid bands with as many, less one, in %", "methods_and_checks": ["Plane-wave PAW calculations in VASP 6.6.1 (our patched build) of ordered supercells with the undoped lattice, on r²SCAN's structures (with rVV10 in a layered host), with no spin–orbit coupling. Our own script unfolds their bands onto the host's. Between two shapes of cell, for 120 donors and acceptors in r²SCAN, the dopant's effect on the Fermi level differed by a median of 0.006 eV (2% of its depth), and for one in ten by over 0.04 eV (9%). Its effect on the mass differed by under 4% of the mass for nine in ten."], "members": [{"member": "Be", "r²SCAN": 1.0, "TASK": 1.0, "LAK": 1.0}, {"member": "Mg", "r²SCAN": 5.0, "TASK": 6.0, "LAK": 6.0}, {"member": "Zn", "r²SCAN": 3.0, "TASK": 4.0, "LAK": 4.0}, {"member": "Cd", "r²SCAN": 8.0, "TASK": 10.0, "LAK": 11.0}], "agreement": {"margin": 8.0, "all methods": {"on_each_member's_sign": {"agree": 0, "disagree": 0, "too_close_to_tell": 4}, "on_each_pair's_order": {"agree": 0, "disagree": 0, "too_close_to_tell": 6}}, "TASK against r²SCAN": {"on_each_member's_sign": {"agree": 0, "disagree": 0, "too_close_to_tell": 4}, "on_each_pair's_order": {"agree": 0, "disagree": 0, "too_close_to_tell": 6}, "mean_difference": 1.0, "mean_absolute_difference_as_percent_of_the_mean_size": null, "mean_absolute_difference_in_changes_between_members_as_percent_of_their_mean_size": null}, "LAK against r²SCAN": {"on_each_member's_sign": {"agree": 0, "disagree": 0, "too_close_to_tell": 4}, "on_each_pair's_order": {"agree": 0, "disagree": 0, "too_close_to_tell": 6}, "mean_difference": 1.25, "mean_absolute_difference_as_percent_of_the_mean_size": null, "mean_absolute_difference_in_changes_between_members_as_percent_of_their_mean_size": null}}}, {"quantity": "the lattice's mean linear strain over the dopants' density, in Å³", "methods_and_checks": ["r²SCAN in VASP 6.6.1 (our patched build): the stress of an ordered supercell, relaxed at the undoped lattice, over the host's stiffness. Against measured lattices, for 17 dopants in Si, Ge, diamond, GaAs, GaSb and two oxides, the median error in the strain over the dopants' density was 0.25 Å³, or 9%, with every sign right, which passed our check. In those oxides, Nb's in SrTiO₃ was 1% too large, and Sn's in In₂O₃ 37% too small. It has no layered host."], "members": [{"member": "Be", "r²SCAN": -5.0}, {"member": "C", "note": "In TASK and LAK it has a moment. In TASK and LAK other states lie between the host's edges, so the cell's own gap is narrower.", "r²SCAN": -8.59}, {"member": "Mg", "r²SCAN": 2.35}, {"member": "Si", "note": "In TASK it has a moment. In r²SCAN, TASK and LAK a band edge isn't well defined.", "r²SCAN": -0.37}, {"member": "Zn", "r²SCAN": -1.11}, {"member": "Ge", "note": "In TASK and LAK it has a moment. In TASK and LAK other states lie between the host's edges, so the cell's own gap is narrower.", "r²SCAN": 1.35}, {"member": "Cd", "r²SCAN": 2.56}, {"member": "Sn", "note": "In TASK and LAK it has a moment. In r²SCAN a band edge isn't well defined. In TASK other states lie between the host's edges, so the cell's own gap is narrower.", "r²SCAN": 4.53}]}, {"quantity": "the scattering potential for holes, in eV Å³", "methods_and_checks": ["Plane-wave PAW calculations in VASP 6.6.1 (our patched build) of ordered supercells with the undoped lattice, on r²SCAN's structures (with rVV10 in a layered host), with no spin–orbit coupling. Our own script unfolds their bands onto the host's. The array folds host states near the valence edge onto each other, and the dopant's self-consistent potential mixes them. The scattering potential is the root-mean-square matrix element between those that first become nearly level, about 0.16 eV from the edge and 0.44 Å⁻¹ apart, times the cell's volume. Where a second band is nearly level at the same wavevector, the mean includes the element with it too, which may be zero by symmetry. In the Born approximation the rate of scattering between them goes as its square. It isn't a mobility, and says nothing of scattering between other states. It's left out where the dopant mixes them strongly with further levels. It hasn't been checked against measurements."], "members": [{"member": "Be", "r²SCAN": 36.0, "TASK": 38.0, "LAK": 37.0}, {"member": "Mg", "r²SCAN": 47.0, "TASK": 45.0, "LAK": 50.0}, {"member": "Zn", "r²SCAN": 55.0, "TASK": 57.0, "LAK": 58.0}, {"member": "Cd", "r²SCAN": 68.0}], "agreement": {"margin": 10.0, "all methods": {"on_each_member's_sign": {"agree": 3, "disagree": 0}, "on_each_pair's_order": {"agree": 1, "disagree": 0, "too_close_to_tell": 2}}, "TASK against r²SCAN": {"on_each_member's_sign": {"agree": 3, "disagree": 0}, "on_each_pair's_order": {"agree": 1, "disagree": 0, "too_close_to_tell": 2}, "mean_difference": 0.667, "mean_absolute_difference_as_percent_of_the_mean_size": 4.3, "mean_absolute_difference_in_changes_between_members_as_percent_of_their_mean_size": 21.1}, "LAK against r²SCAN": {"on_each_member's_sign": {"agree": 3, "disagree": 0}, "on_each_pair's_order": {"agree": 2, "disagree": 0, "too_close_to_tell": 1}, "mean_difference": 2.33, "mean_absolute_difference_as_percent_of_the_mean_size": 5.1, "mean_absolute_difference_in_changes_between_members_as_percent_of_their_mean_size": 10.5}}}, {"quantity": "the gap between the cell's own filled and empty bands, at the undoped lattice, in eV", "methods_and_checks": ["Plane-wave PAW calculations in VASP 6.6.1 (our patched build) of ordered supercells with the undoped lattice, on r²SCAN's structures (with rVV10 in a layered host), with no spin–orbit coupling. Our own script unfolds their bands onto the host's. It's over the k-points that were run, and counts the dopant's own bands. It's negative where they overlap, and isn't given where the carriers are clearly free or a band is partly filled."], "members": [{"member": "C", "note": "In TASK and LAK it has a moment. In TASK and LAK other states lie between the host's edges, so the cell's own gap is narrower.", "TASK": -0.071, "LAK": -0.061}, {"member": "Si", "note": "In TASK it has a moment. In r²SCAN, TASK and LAK a band edge isn't well defined."}, {"member": "Ge", "note": "In TASK and LAK it has a moment. In TASK and LAK other states lie between the host's edges, so the cell's own gap is narrower.", "TASK": -0.031, "LAK": -0.02}, {"member": "Sn", "note": "In TASK and LAK it has a moment. In r²SCAN a band edge isn't well defined. In TASK other states lie between the host's edges, so the cell's own gap is narrower.", "TASK": -0.056}], "agreement": {"margin": 0.01, "LAK against TASK": {"on_each_member's_sign": {"agree": 2, "disagree": 0}, "on_each_pair's_order": {"agree": 1, "disagree": 0}, "mean_difference": 0.0105, "mean_absolute_difference_as_percent_of_the_mean_size": 20.6, "mean_absolute_difference_in_changes_between_members_as_percent_of_their_mean_size": 2.5}}}]}